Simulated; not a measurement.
{"formula": "FeV2O6", "space_group": "C2/m", "property": "effective masses", "method": {"name": "r²SCAN+U without spin–orbit coupling or phonons, as the bare bands' conductivity masses, averaged over each edge's carriers at 300 K", "program": "The DFT code and BoltzTraP2 26.3.1"}, "notes": ["A carrier's mass is the harmonic mean over directions.", "The distance to the next band is the least at one k-point, among the states within 0.1 eV of the edge.", "The moments are held in their order, which a real crystal may have lost at 300 K. Another order, even of nearly the same energy, can halve or double a heavy mass.", "Values are capped at 50 mₑ. A heavier mass is only rough, and the interpolation's noise can make it far too light.", "These masses can depend strongly on the U, and with the same U two codes differed by a quarter in one of our tests. Real carriers in such a crystal may hop as small polarons, which are left out.", "The remaining notes are on the crystal's structure and ground state.", "In our tests on oxides, the gap in r²SCAN with a U missed measured ones by 0.5 eV on average, and was about as often too wide as too narrow.", "r²SCAN+U can choose the wrong magnetic order, or give one to a crystal that really has none."], "caution": "Some of these results are doubtful; see the notes after them.", "structure": {"cell": {"a": 9.301, "b": 3.493, "c": 6.697, "beta": 110.47}, "sites": [["Fe", "2a", 0, 0, 0], ["V", "4i", 0.1972, 0, 0.6591], ["O", "4i", 0.0396, 0, 0.7254], ["O", "4i", 0.305, 0, 0.4328], ["O", "4i", 0.3466, 0, 0.886]], "relaxed_in": "r²SCAN+U (U = 2.5 eV on Fe and 1 eV on V)", "starting_structure": "a calculated one from the Open Quantum Materials Database"}, "values": {"electron_mass_mₑ": 5.7, "electron_masses_by_direction_mₑ": {"along b": 2.5, "along a": 8.2, "normal to the ab plane": "over 50"}, "electron_density_of_states_mass_mₑ": 13, "effective_density_of_conduction_states_at_300_K_per_cm3": 1.2e+21, "distance_to_the_next_conduction_band_of_its_spin_eV": 0.0, "hole_mass_mₑ": 28, "hole_masses_by_direction_mₑ": {"along b": 10, "along a": "over 50", "normal to the ab plane": "over 50"}, "hole_density_of_states_mass_mₑ": 20, "effective_density_of_valence_states_at_300_K_per_cm3": 2.2e+21, "distance_to_the_next_valence_band_of_its_spin_eV": 0.83}, "ground_state": {"method": "r²SCAN+U", "program": "dft", "energy_above_hull_meV_per_atom": 13, "magnetic_order": "antiferromagnetic", "kind_of_order_is_decided_in_this_method": false}, "notes_on_the_results": {"notes": ["Electrons: 2.55 mₑ along b, 8.20 along a and 88 normal to the ab plane, with a harmonic mean of 5.70. Their density-of-states mass, with all bands and valleys, is 12.9 mₑ. At the edge's own wavevector, the next band of its spin lies 0.05 eV higher. Among the states within 0.1 eV of the edge, that vertical distance falls to zero.", "Holes: 10.1 mₑ along b, 150 along a and over 100000 normal to the ab plane, with a harmonic mean of 28.5. Their density-of-states mass, with all bands and valleys, is 20.0 mₑ. At the edge's own wavevector, the next band of its spin lies 1.00 eV lower. Among the states within 0.1 eV of the edge, that vertical distance falls to about 0.83 eV.", "The magnetic cell is twice as large as the crystal's primitive cell. That folds the bands, so the next band can be the same one, brought from another wavevector.", "The remaining notes are on the crystal's structure and ground state.", "The magnetic order is undecided, since the lowest states are too close to rank with confidence."], "on_the_method": {"known_error": "We have no test on magnets or on bands as narrow as its electrons' and holes', whose masses depend strongly on the functional and the U, and whose real carriers often hop as small polarons."}}, "run_times": {"this_property": ["r²SCAN+U single point with band energies, 6 runs (18 atoms, 242 k-points, spin-polarised): from 14 s (bands at 1 k-point) to 47 s (bands at 320 k-points) on 16 vCPUs (AMD EPYC), summing to 3.0 min.", "BoltzTraP2, band interpolation and Boltzmann transport (18 atoms, 12 bands, 591 irreducible k-points): 9 s on 4 vCPUs (AMD EPYC).", "Together these used 49 vCPU-minutes."]}}